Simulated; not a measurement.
{"formula": "BaSrNF", "space_group": "R3m", "property": "Pockels effect", "method": {"name": "r²SCAN perturbation theory for χ⁽²⁾, the Raman tensors, the Born charges and the vibrations at Γ, in a clamped cell at 0 K and at low optical frequency", "program": "The DFT code, with our own scripts for combining those by Veithen, Gonze and Ghosez's formula", "known_error": "In our tests on ten bulk crystals with gaps over 1.5 eV in r²SCAN, a main entry was typically 16% from the measured one and 0.6 to 1.3 times it, but three or four times off against films of AlN and GaN, and other entries were rougher."}, "notes": ["r is in Voigt's notation, with x along a and z along c. Symmetry gives the entries that aren't listed, and all change sign in the inverted crystal.", "Each largest value is over all polarisations of the light and directions of the field. The field's sense, which isn't given, is the one that makes r positive, and its parts' signs follow that.", "A field E changes the refractive index n by −n³rE/2.", "The remaining notes are on the crystal's structure and ground state.", "The gap in r²SCAN is typically 20 to 30% too narrow, by our tests."], "values": {"largest_r_pm_per_V": 16.8, "largest_n3r_pm_per_V": 197, "largest_n3r_over_the_permittivity_along_the_field_pm_per_V": 10.3, "of_the_largest_r": {"light_polarised": "at θ = 70° from z and φ = −30° from x", "field": "at θ = 64° from z and φ = −30° from x", "electrons_part_pm_per_V": 10.1, "ions_part_pm_per_V": 6.74, "clamped_permittivity_along_the_field": 21.5, "vibrations_that_give_most": [{"frequency_cm-1": 236, "part_pm_per_V": 4.72, "kinetic_energy": "94% on N"}, {"frequency_cm-1": 84, "part_pm_per_V": 1.11, "kinetic_energy": "54% on Sr and 43% on Ba"}, {"frequency_cm-1": 198, "part_pm_per_V": 1.1, "kinetic_energy": "65% on Sr and 27% on Ba"}]}, "of_the_largest_n3r_over_the_permittivity": {"light_polarised": "at θ = 80° from z and φ = −30° from x", "field": "at θ = 33° from z and φ = −30° from x", "refractive_index": 2.293, "r_pm_per_V": 14.6, "electrons_part_pm_per_V": 7.81, "ions_part_pm_per_V": 6.75, "clamped_permittivity_along_the_field": 17.0, "vibrations_that_give_most": [{"frequency_cm-1": 236, "part_pm_per_V": 2.72, "kinetic_energy": "94% on N"}, {"frequency_cm-1": 147, "part_pm_per_V": 2.22, "kinetic_energy": "79% on F and 18% on Ba"}]}, "r_pm_per_V": {"r22": 11.9, "r13": 8.52, "r51": 7.11, "r33": -0.92}, "electrons_parts_pm_per_V": {"r22": 6.89, "r13": 3.88, "r51": 5.31, "r33": 0.56}, "ions_parts_pm_per_V": {"r22": 5.02, "r13": 4.65, "r51": 1.81, "r33": -1.48}, "refractive_indices_for_light_polarised": {"across c": 2.304, "along c": 1.97}}, "structure": {"cell": {"a": 3.795, "c": 19.904}, "sites": [["Ba", "3a", 0, 0, 0], ["Sr", "3a", 0, 0, 0.1864], ["N", "3a", 0, 0, 0.5921], ["F", "3a", 0, 0, 0.776]], "relaxed_in": "r²SCAN", "starting_structure": "a calculated one from the Alexandria database"}, "ground_state": {"method": "r²SCAN", "program": "dft", "energy_above_hull_meV_per_atom": 16, "magnetic_order": "none"}, "notes_on_the_results": {"notes": ["The electrons' response keeps r²SCAN's own gap, which is about 2.2 eV on its k-mesh, though a mesh can miss the band edges. The cell is clamped, as above its acoustic resonances, so the part that a piezoelectric strain adds is left out.", "The product n³r is largest for about the same light and field as r."]}, "run_times": {"this_property": ["r²SCAN DFPT Raman tensors and χ⁽²⁾ with their ground state (4 atoms, 6×6×6 k-mesh, further k-points of its own for the field's response): 27 s on 16 vCPUs (AMD EPYC).", "r²SCAN DFPT Γ-point phonons, permittivity and Born charges with their ground state (4 atoms, 196 k-points, further k-points of its own for the field's response): 35 s on 4 vCPUs (AMD EPYC).", "Together these used 9.5 vCPU-minutes."]}}